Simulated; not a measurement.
{"formula": "Sc2AgAu", "space_group": "P4/mmm", "property": "relaxed structure and formation energy", "method": {"name": "r²SCAN", "program": "our DFT code", "known_error": "On alloys and other crystals with few anions or none in our tests, it missed measured formation enthalpies by 0.05 eV per atom and volumes by 1.5% on average. Its competing phases and elements may have used any of our builds. Put on one zero, their energies agreed within 0.13 meV per atom in nine of ten, but about one magnetic run in fifty ended in another state."}, "notes": ["A learned potential took the relaxation's first steps, and DFT finished it. No distortion of lower symmetry was looked for, except any that an order of spins or orbitals brings, so the crystal may be unstable against one.", "The values with spin–orbit coupling rest on a further run, with no atom moved. All the others leave it out. In our tests on six compounds, our DFT code and VASP differed by 0.01 eV per atom on average in the coupling's effect on the formation energy.", "The hull is built from a list of measured and predicted phases of these elements, in the same method. Most of those were relaxed by a learned potential and then loosely by DFT, which in a few left the potential's cell as it was.", "In our tests the cohesive energies of 22 transition metals missed by 0.4 eV per atom on average, and a compound carries its elements' errors in proportion.", "The states at the Fermi level are averaged over about 0.1 eV.", "The formation energy is relative to hcp Sc (ferromagnetic in r²SCAN, unlike the real metal; the moments lower that metal by about 40 meV per Sc atom), fcc Ag and fcc Au."], "structure": {"cell": {"a": 3.402, "c": 6.787}, "sites": [["Sc", "2g", 0, 0, 0.2546], ["Ag", "1c", 0.5, 0.5, 0], ["Au", "1d", 0.5, 0.5, 0.5]], "relaxed_in": "r²SCAN", "before_relaxation": {"source": "a calculated one from the Open Quantum Materials Database", "space_group": "P4/mmm", "cell": {"a": 3.411, "c": 6.847}, "sites": [["Sc", "2g", 0, 0, 0.2544], ["Ag", "1c", 0.5, 0.5, 0], ["Au", "1d", 0.5, 0.5, 0.5]]}}, "values": {"formation_energy_eV_per_atom": -0.57, "energy_above_hull_meV_per_atom": 23, "cohesive_energy_eV_per_atom": 4.16, "band_gap_eV": 0.0, "states_at_fermi_level_per_eV_per_atom": 0.65, "unenhanced_sommerfeld_coefficient_mJ_per_K2_per_mol_of_atoms": 1.53, "density_g_per_cm3": 8.35, "volume_Å3_per_atom": 19.63, "magnetic_order": "none", "formation_energy_with_spin_orbit_eV_per_atom": -0.59, "band_gap_with_spin_orbit_eV": 0.0, "states_at_fermi_level_with_spin_orbit_per_eV_per_atom": 0.68, "dimensions_of_bonding": 3, "is_polar": false, "nearest_neighbours_Å": {"Sc–Au": 2.93, "Sc–Ag": 2.96}, "neighbours": {"Sc": "4 Au at 2.93 Å, 4 Ag at 2.96 Å and 6 Sc (1 at 3.33, 4 at 3.40 and 1 at 3.46 Å)", "Ag": "8 Sc at 2.96 Å, 2 Au at 3.39 Å and 4 Ag at 3.40 Å", "Au": "8 Sc at 2.93 Å, 2 Ag at 3.39 Å and 4 Au at 3.40 Å"}, "lowest_mixture_of_other_formulas": [{"formula": "ScAg2", "space_group": "I4/mmm", "share_of_atoms": 0.375, "formation_energy_eV_per_atom": -0.292, "structure_is_from": "the Materials Project"}, {"formula": "Sc2Au", "space_group": "Pnma", "share_of_atoms": 0.375, "formation_energy_eV_per_atom": -0.715, "structure_is_from": "the Materials Project"}, {"formula": "ScAu", "space_group": "Cmcm", "share_of_atoms": 0.25, "formation_energy_eV_per_atom": -0.86, "structure_is_by_analogy": true}], "energy_above_that_mixture_meV_per_atom": 23}, "notes_on_the_results": {"notes": ["Another structure of this formula, one from the Materials Project in space group Fm-3m, lies 8 meV per atom below the crystal. That structure has a formation energy of −0.578 eV per atom and 19.6 Å³ per atom, and is listed with 4 atoms in its primitive cell. On its own mesh of k-points, that structure's gap is zero in r²SCAN.", "The ScAu in the mixture lies 5 meV per atom below a measured form, which is in space group Pm-3m (COD 1510291).", "No lower state came from starting with parallel or opposed spins."]}, "run_times": {"relaxation_and_ground_state": ["The learned potential PET-MAD, first guess at the structure, which DFT may not use (4 atoms): 11 s on 4 vCPUs (AMD EPYC).", "Our DFT code, r²SCAN single point, 12 runs: from 4 s (4 atoms, 486 k-points, light settings) to 21 s (8 atoms, 243 k-points, spin-polarised, light settings) on 4 vCPUs, summing to 2.1 min.", "Our DFT code, r²SCAN relaxation (4 atoms, 486 k-points, 5 steps): 17 s on 4 vCPUs (Intel Xeon).", "Our DFT code, r²SCAN relaxation (4 atoms, 2,700 k-points, 5 steps): 10 s on 16 vCPUs (AMD EPYC).", "Our DFT code, r²SCAN single point with band energies (4 atoms, 512 k-points, bands at 256 k-points): 14 s on 4 vCPUs (Intel Xeon).", "Our DFT code, r²SCAN single point with density of states (4 atoms, 1,728 k-points): 13 s on 4 vCPUs (AMD EPYC).", "Our DFT code, r²SCAN+SOC single point with density of states (4 atoms, 1,728 k-points): 13 s on 16 vCPUs (AMD EPYC).", "Together these used 18 vCPU-minutes."]}}